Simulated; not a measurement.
{"step": "NH3* + O* → NH2* + OH*", "face": "ZrSi₂(021)", "about": "Part of a network of reactions for the thermal atomic layer deposition of ZrSi2 on itself. The slab was cut from the crystal at rev-vdW-DF2's lattice (a = 3.698, b = 14.789, c = 3.674 Å), and is 8.9 Å thick, with its lowest 56% of atoms held and Si outermost. In rev-vdW-DF2 it had the lowest surface energy, by only 2.8%, of 36 endings of 9 low-index faces that aren't polar, each in its smallest cell, at chemical potentials midway between those of the film's equilibria with its two neighbouring solids. In rev-vdW-DF2's tests of this slab with Cl, CO and an adatom, a finer k-mesh than the energies' moved an energy of adsorption by up to 0.02 eV (1.3%), a wider cell (where the site was the same) by 0.03 eV (2.3%), and more held layers by 0.10 eV (7.1%), where the percentages are of those energies' mean size. By rev-vdW-DF2's static energies this ending would take up more Si even at the film's Si-poor limit, so a lone fragment here binds to a face that would probably be partly covered.", "method": "Plane-wave PAW DFT in our DFT code. rev-vdW-DF2 made the structures and vibrations, from starts that learned potentials proposed, and r²SCAN+rVV10, optB88-vdW and RPBE are single points on those structures. optB88-vdW is close kin to rev-vdW-DF2, so their agreement shows little, and RPBE has no dispersion, so it binds large fragments too weakly. A star marks what is adsorbed. Each fragment is alone in its cell on a clean face, where a film that grows is crowded and rough. Energies are electronic, with no zero-point energy unless they say so. The slab is Zr18Si36, with its lowest 30 atoms held, in a cell of 0.92 nm² by 25 Å, with a dipole correction. Its k-mesh is 2×2 shifted for structures and 3×3 for energies, which are extrapolated from a Gaussian smearing of 0.2 eV. Each energy had a search for lower electronic states. rev-vdW-DF2's also tested for a magnet, and the other methods have spin only where it found one. Wavenumbers are with the slab held still, so by the reduced mass the stretch of a bond to one of its atoms is too low, by up to about half where that atom is much the lighter. Reactants and products are each at their lowest found, and apart, from runs that aren't among those timed here. Atoms count as bonded within 1.22 times the sum of their covalent radii plus 0.1 Å, and hollows of different stacking aren't told apart.", "search": "The learned potential PET-MAD began 18 scans and 40 guesses with the bonds half made, and refined the lowest, which it also tried at 24 other places. Another learned potential climbed from 32 copies of the lowest tops. DFT tried 2 of the lowest paths, and a lower one may exist. Moves between sites and conformers are taken to be faster than the step. One calculator jumped between all these structures, which is the likely cause of any warning on its trajectory's energy.", "known_errors": ["Against 15 barriers of small molecules on Ru, Rh, Ir and NiAl, derived from measurements (three are those of functionals that match molecular beams, one of them RPBE), the mean absolute error was 0.41 eV (46% of the mean size) in rev-vdW-DF2, 0.50 (55%) in r²SCAN+rVV10, 0.35 (39%) in optB88-vdW and 0.16 (18%) in RPBE. On average rev-vdW-DF2 put the 7 from the gas 0.56 eV (77%) too low, the 5 splittings on the surface 0.29 eV (31%) too low and the 3 recombinations 0.28 eV (22%) too high. In rev-vdW-DF2, 29 differences between them of over 0.2 eV (0.87 on average) were 58% off, and 86% had the right sign. So rev-vdW-DF2 missed our pass mark (0.2 eV and 25%, with differences under 50% off and 85% right in sign). RPBE met it. Trends between faces are barely tested. No measured case had a halogen, a precursor or a large ligand, or was on Mo or a silicide.", "A random 162 steps were searched again on PET-MAD alone, about three times as hard and from another seed. In rev-vdW-DF2 its top was over 0.1 eV lower (about 14% of a typical barrier) in 24, and that much higher in 11. Only 10 of the lower ones were converged saddles that lead to the products, and those were at most 0.5 eV lower.", "As a test of the program alone, VASP made r²SCAN+rVV10 single points on the same structures for 1099 steps of smaller fragments without spin. Its barriers differed from our DFT code's by a mean 0.004 eV (0.6% of their mean size), and by at most 0.03."], "outcome": "The top is a saddle that was converged on DFT's forces, with a negative curvature along its mode. DFT relaxations from its two sides gave the structures before and after it. Those could stop at 0.05 eV/Å, so either may be a shelf and no true minimum.", "top_above_the_reactants_eV": {"rev-vdW-DF2": 0.58, "r²SCAN+rVV10": 0.47, "optB88-vdW": 0.68, "RPBE": 0.57, "range": "0.21 eV, 37% of their mean size (0.21 eV without RPBE)"}, "reaction_energy_eV": {"rev-vdW-DF2": -0.47, "r²SCAN+rVV10": -0.69, "optB88-vdW": -0.38, "RPBE": -0.45, "range": "0.31 eV, 62% of their mean size (0.31 eV without RPBE)", "signs": "agree"}, "rates": {"about": "By transition-state theory, at kT/h over the highest in free energy of the top and the two sides, with no tunnelling, diffusion or count of equivalent paths. Where two fragments meet, a constant is per site, and is to be multiplied by both coverages. The adsorbate's atoms vibrate harmonically on a rigid slab, with imaginary modes and those under 50 cm⁻¹ raised to that, which understates the entropy of what is loosely bound.", "°C": [200, 300, 400], "forward": {"rev-vdW-DF2_zero_point_change_to_the_top_eV": -0.13, "rev-vdW-DF2_prefactor_over_the_top_at_300_°C_per_s": "2.1e+12", "log10_rate_constant_per_s": {"rev-vdW-DF2": [7.5, 8.3, 8.9], "r²SCAN+rVV10": [8.7, 9.3, 9.8], "optB88-vdW": [6.5, 7.5, 8.2], "RPBE": [7.7, 8.5, 9.0], "range": [2.2, 1.8, 1.6], "range_without_RPBE": [2.2, 1.8, 1.6]}}, "backward": {"rev-vdW-DF2_zero_point_change_to_the_top_eV": -0.1, "rev-vdW-DF2_prefactor_over_the_top_at_300_°C_per_s": "4.8e+12", "log10_rate_constant_per_s": {"rev-vdW-DF2": [2.6, 4.4, 5.6], "r²SCAN+rVV10": [1.4, 3.4, 4.8], "optB88-vdW": [2.5, 4.3, 5.5], "RPBE": [2.9, 4.7, 5.8], "range": [1.5, 1.3, 1.0], "range_without_RPBE": [1.2, 1.0, 0.8]}}}, "in_rev-vdW-DF2": {"apart": {"NH3*": "N to 1 Zr", "O*": "O to 1 Si and 2 Zr", "NH2*": "N to 1 Si and 1 Zr", "OH*": "O to 1 Si and 1 Zr"}, "along_the_path": {"before": {"eV_against_the_top_on_the_structures_mesh": -0.28, "parting_N1–H2_Å": 1.05, "forming_H2–O5_Å": 2.0, "bonded": "N to 1 Si; O to 1 Si and 1 Zr"}, "top": {"eV_against_the_top_on_the_structures_mesh": 0.0, "parting_N1–H2_Å": 1.36, "forming_H2–O5_Å": 1.22, "bonded": "N to 1 Si; O to 1 Si and 1 Zr"}, "after": {"eV_against_the_top_on_the_structures_mesh": -0.92, "parting_N1–H2_Å": 4.47, "forming_H2–O5_Å": 0.98, "bonded": "N to 1 Si and 1 Zr; O to 1 Si and 1 Zr"}}, "at_the_top": {"bonds_to_the_slab_Å": {"N1–Si(s)": [1.9], "O5–Si(s)": [1.72], "O5–Zr(s)": [2.25]}, "own_bonds_Å": {"N1–H3": 1.03, "N1–H4": 1.03, "H2–O5": 1.22}, "bader_charge_e": -1.5, "bader_charges_e": {"N1": -1.36, "H2": 0.55, "H3": 0.37, "H4": 0.36, "O5": -1.43}, "work_function_eV": {"clean": 4.95, "with_it": 4.18}, "d_band_centre_of_the_bonded_atoms_when_clean_eV": 1.3, "largest_move_of_a_slab_atom_Å": 0.24, "wavenumbers_cm-1": "1027i 125 218 290 448 468 560 619 808 842 1366 1484 1538 3315 3387", "structure_Å": "N1 0.00 0.00 1.18; H2 -1.03 -0.86 0.95; H3 0.65 -0.44 1.84; H4 -0.37 0.83 1.65; O5 -1.85 -1.68 0.61; Si(s) 0.84 0.32 -0.50; Zr(s) -3.34 -1.10 -0.97; Si(s) -1.07 -2.64 -0.59"}}, "run_times": ["a search for a fragment's poses with the learned potential PET-MAD (58 atoms): 94 s on 16 vCPUs (Intel Xeon).", "a search for a step's saddles with the learned potential PET-MAD (59 atoms): 656 s on 16 vCPUs (AMD EPYC).", "rev-vdW-DF2 search for a saddle and its ends in our DFT code, with the learned potential PET-MAD choosing the steps (59 atoms): 563 s on 16 vCPUs (Intel Xeon).", "rev-vdW-DF2 relaxation of a slab in our DFT code (54 atoms): 18 s on 16 vCPUs (AMD EPYC).", "rev-vdW-DF2 single point on a slab in our DFT code, with a search for lower electronic states, 3 runs (54 to 59 atoms): 11 to 288 s each on 16 vCPUs (AMD EPYC, Intel Xeon).", "r²SCAN+rVV10 single point on a slab in our DFT code, with a search for lower electronic states, 2 runs (54 to 59 atoms): 105 to 133 s each on 16 vCPUs (Intel Xeon).", "optB88-vdW single point on a slab in our DFT code, with a search for lower electronic states, 2 runs (54 to 59 atoms): 21 to 50 s each on 16 vCPUs (AMD EPYC, Intel Xeon).", "RPBE single point on a slab in our DFT code, with a search for lower electronic states, 2 runs (54 to 59 atoms): 16 to 34 s each on 16 vCPUs (AMD EPYC, Intel Xeon).", "searches for saddles and their ends with a learned potential, and not DFT (59 atoms): 7 s on one shared H100.", "rev-vdW-DF2 force constants of an adsorbate by finite differences in our DFT code (59 atoms): 572 s on 16 vCPUs (Intel Xeon)."]}